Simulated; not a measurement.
{"formula": "Ba4Cu3Ge20", "space_group": "Pm-3n", "property": "surface energy and work function", "of": {"face": "(1 1 1)", "terminations": ["Ge, with 3 Ge at 0.70 Å beneath it as cut", "Ge, with Ba at 0.31 Å and 3 Ge at 0.70 Å beneath it as cut"]}, "method": {"name": "r²SCAN on a slab", "program": "dft", "known_error": "In our r²SCAN tests, work functions were 0.2 eV too low on average and up to 0.7 (37 faces of 16 crystals), and five elements' mean surface energies within 21% of measurement; compounds' are untested."}, "notes": ["The surface stress is rough: in our test on one face of a metal, it went from 0.8 to 1.9 N/m with the mesh and the thickness.", "The cut isn't flat, but goes round some atoms.", "The cut breaks 20.2 Ba–Ge (3.39 to 3.98 Å), 4.0 Ge–Ge (2.47 to 2.51 Å), 3.0 Ba–Cu (3.78 Å) and 3.0 Cu–Ge (2.41 Å) bonds per nm², besides 6.1 Ba–Ge (4.13 Å) contacts, for the two new faces together.", "The slab's two sides differ, so its energy and stress are their means, and any pair of numbers is in the order of the terminations.", "The slab is bare and stoichiometric. A learned potential (PET-OMat) chose its cut and starting positions, from which r²SCAN relaxed it, with its middle held. A reconstruction may have been missed, and no other thickness was tried."], "structure": {"cell": {"a": 10.687}, "sites": [["Ba", "2a", 0, 0, 0], ["Ba", "6c", 0.25, 0, 0.5], ["Cu", "6d", 0.25, 0.5, 0], ["Ge", "16i", 0.1832, 0.1832, 0.1832], ["Ge", "24k", 0, 0.1197, 0.3163]], "relaxed_in": "r²SCAN", "starting_structure": "a measured one from the Crystallography Open Database", "slab": {"atoms": 108, "thickness_A": 12.3, "surface_cell": {"a": 15.11, "b": 15.11, "gamma": 60.0}}}, "values": {"mean_surface_energy_J_per_m2": 0.75, "work_function_eV": [4.45, 3.8], "mean_tensile_surface_stress_averaged_over_directions_N_per_m": 0.2, "outer_atoms_move_out_from_slab_middle_A": [{"Ge": -0.31}, {"Ge": -0.32}]}, "ground_state": {"method": "r²SCAN", "program": "dft", "energy_above_hull_meV_per_atom": 0, "magnetic_order": "none"}, "notes_on_the_results": {"notes": ["The remaining notes are on the crystal's structure and ground state.", "The ground state's Fermi level lies about 0.1 eV below a gap of about 0.4 eV, with 2 holes between them for every 54 atoms."]}, "run_times": {"this_property": ["The learned potential PET-OMat, first guess at the structure, which DFT may not use (54 atoms): 12 s on 4 vCPUs (AMD EPYC).", "The learned potential PET-OMat, screening and relaxations of candidate slabs, 3 runs (at most 112 atoms): from 4.7 min (1 face) to 7.0 min (3 faces) on 16 vCPUs (AMD EPYC), summing to 17 min.", "r²SCAN relaxation in a fixed cell, 5 runs (cell with vacuum): from 2.1 min (54 atoms, 16 k-points, 7 steps) to 16 min (108 atoms, 12 k-points, 10 steps) on 16 vCPUs (Intel Xeon), summing to 40 min.", "r²SCAN single point, 9 runs: from 1.8 min (54 atoms, 252 k-points) to 8.6 min (108 atoms, 24 k-points, cell with vacuum) on 16 vCPUs (Intel Xeon), summing to 46 min.", "Together these used 27 vCPU-hours.", "These runs were for 5 cuts of its faces together."]}}